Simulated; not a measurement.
{"formula": "ThRu4B4", "space_group": "I4_1/acd", "property": "Bader charges", "method": {"name": "r²SCAN, with Bader's analysis of the density", "program": "our DFT code", "known_error": "In our tests on over 100 crystals, our DFT code's and VASP's mean charges of an element differed by 0.01 e in the median, and by about 0.3 e at most, in perchlorates, where our DFT code's match a calculation with all the electrons."}, "notes": ["A Bader charge is not an oxidation state: in a salt it's usually smaller, and in an alloy it also counts how the atoms share the space.", "Our own script averages the atoms' charges, and gives any maximum of the density on a bond between two like atoms of a non-metal or metalloid to those atoms.", "Electrons between the atoms, as in an electride, count as an atom's unless the density has a maximum there.", "The values leave out spin–orbit coupling."], "structure": {"origin_choice": 2, "cell": {"a": 7.534, "c": 15.165}, "sites": [["Th", "8b", 0, 0.25, 0.125], ["Ru", "32g", 0.1142, 0.1045, 0.4362], ["B", "32g", 0.1467, 0.0837, 0.2928]], "relaxed_in": "r²SCAN", "starting_structure": "a calculated one from the Materials Project"}, "values": {"mean_charges_e": {"Th": 1.93, "Ru": -0.21, "B": -0.28}, "mean_basin_volumes_Å3": {"Th": 18.2, "Ru": 14.4, "B": 7.9}}, "ground_state": {"method": "r²SCAN", "program": "our DFT code", "energy_above_hull_meV_per_atom": 0, "magnetic_order": "none"}, "run_times": {"this_property": ["Our DFT code, r²SCAN single point with Bader charges (36 atoms, 200 k-points): 33 s on 16 vCPUs (AMD EPYC)."]}}